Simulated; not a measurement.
{"formula": "CeAg2In", "space_group": "Fm-3m", "property": "Bader charges", "method": {"name": "r²SCAN, with Bader's analysis of the density", "program": "our DFT code", "known_error": "In our tests on over 100 crystals, our DFT code's and VASP's mean charges of an element differed by 0.01 e in the median, and by about 0.3 e at most, in perchlorates, where our DFT code's match a calculation with all the electrons."}, "notes": ["A Bader charge is not an oxidation state: in a salt it's usually smaller, and in an alloy it also counts how the atoms share the space.", "Our own script averages the atoms' charges, and gives any maximum of the density on a bond between two like atoms of a non-metal or metalloid to those atoms.", "Electrons between the atoms, as in an electride, count as an atom's unless the density has a maximum there.", "The remaining notes are on the crystal's structure and ground state.", "r²SCAN leaves the 4f electron of trivalent Ce at the Fermi level, which can make an insulator a metal. A partly filled 4f shell has several states in r²SCAN, and a calculation can end in one that is up to 0.1 eV per atom above the lowest.", "r²SCAN can give a metal moments that are too large, or that the real one lacks, and can choose the wrong order."], "caution": "The crystal's structure or ground state is in some doubt; see the notes after the results.", "values": {"mean_charges_e": {"Ce": 1.44, "Ag": -0.65, "In": -0.15}, "mean_basin_volumes_Å3": {"Ce": 20.9, "Ag": 22.9, "In": 24.1}}, "structure": {"cell": {"a": 7.136}, "sites": [["Ce", "4a", 0, 0, 0], ["Ag", "8c", 0.25, 0.25, 0.25], ["In", "4b", 0.5, 0.5, 0.5]], "relaxed_in": "r²SCAN", "starting_structure": "a measured one from the Crystallography Open Database"}, "ground_state": {"method": "r²SCAN", "program": "our DFT code", "energy_above_hull_meV_per_atom": 8, "magnetic_order": "antiferromagnetic", "kind_of_order_is_decided_in_this_method": false}, "notes_on_the_results": {"notes": ["The remaining notes are on the crystal's structure and ground state.", "The magnetic order is undecided, since the states that were compared may fill their orbitals differently."]}, "run_times": {"this_property": ["Our DFT code, r²SCAN single point with Bader charges (8 atoms, 1,372 k-points, spin-polarised): 62 s on 16 vCPUs (AMD EPYC)."]}}